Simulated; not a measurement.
{"formula": "C13H11Br2NO", "space_group": "P-1", "property": "orbital make-up of the electronic states", "method": {"name": "r²SCAN+rVV10, with Löwdin's projections of the states", "program": "our DFT code", "known_error": "In our tests on 61 crystals, our DFT code and VASP agreed within 0.05 eV on a centre and 1 point on a share nine times in ten, but another choice of orbitals often changes a share by 10 to 60% of itself, and typically moves a centre by 0.1 eV, or by 0.3 for an early metal's d and 0.7 for a metal's p."}, "notes": ["Our DFT code projects the states on free atoms' orbitals, made orthogonal by Löwdin's method, and our own script averages over energy, so counts and shares are approximate.", "A shell's centre is the mean energy of the middle 80% of its filled states, over all its element's atoms, and its marks are the means around their 10% and 90% points. Its count includes its share of the bonds, so a formally empty shell has one too.", "Energies are from the valence-band top, and states are counted down to −12 eV. A shell may have gaps between its marks, so its centre is a mean and needn't be a level. Weight in a distant band can pull a mark far out, and the centre too.", "The shares of the highest filled and the lowest empty state are means over any states that are degenerate with them. Those within 0.3 eV can differ, since a flatter band nearby can outweigh that state.", "The rest of the states lies in shells that aren't named, such as most elements' outer s, or in no orbital, as between the atoms.", "These states are calculated without spin–orbit coupling, which would split Br 4p."], "caution": "Some of these results are doubtful; see the notes after them.", "structure": {"cell": {"a": 7.06, "b": 9.553, "c": 10.225, "alpha": 68.73, "beta": 85.63, "gamma": 68.76}, "sites": [["C", "2i", 0.0887, 0.1386, 0.1963], ["C", "2i", 0.1241, 0.017, 0.3239], ["C", "2i", 0.1316, 0.2234, 0.9454], ["C", "2i", 0.1585, 0.1015, 0.0747], ["C", "2i", 0.1668, 0.32, 0.7013], ["C", "2i", 0.2263, 0.8551, 0.3344], ["C", "2i", 0.2233, 0.2941, 0.5802], ["C", "2i", 0.2594, 0.9369, 0.0857], ["C", "2i", 0.292, 0.8126, 0.22], ["C", "2i", 0.2887, 0.0325, 0.8327], ["C", "2i", 0.3127, 0.1352, 0.5809], ["C", "2i", 0.3205, 0.9074, 0.9621], ["C", "2i", 0.3452, 0.0078, 0.7045], ["H", "2i", 0.0084, 0.2629, 0.1867], ["H", "2i", 0.0563, 0.3493, 0.9305], ["H", "2i", 0.0754, 0.0443, 0.4174], ["H", "2i", 0.0979, 0.4368, 0.7105], ["H", "2i", 0.2019, 0.3955, 0.4826], ["H", "2i", 0.2865, 0.4747, 0.961], ["H", "2i", 0.3664, 0.688, 0.2293], ["H", "2i", 0.3546, 0.1185, 0.4819], ["H", "2i", 0.3957, 0.7852, 0.9642], ["H", "2i", 0.4079, 0.5317, 0.8358], ["H", "2i", 0.4168, 0.8837, 0.7111], ["O", "2i", 0.2914, 0.4968, 0.86], ["N", "2i", 0.1956, 0.1916, 0.8276], ["Br", "2i", 0.2738, 0.6966, 0.5173], ["Br", "2i", 0.2964, 0.4174, 0.2017]], "relaxed_in": "r²SCAN+rVV10", "starting_structure": "a measured one from the Crystallography Open Database"}, "values": {"filled_shells": {"C 2p": {"electrons_per_atom": 2.7, "centre_eV": -5.34, "lower_mark_eV": -9.7, "upper_mark_eV": -1.6}, "H 1s": {"electrons_per_atom": 0.6, "centre_eV": -6.2, "lower_mark_eV": -9.7, "upper_mark_eV": -3.8}, "O 2p": {"electrons_per_atom": 5.0, "centre_eV": -3.55, "lower_mark_eV": -7.2, "upper_mark_eV": -1.2}, "N 2p": {"electrons_per_atom": 2.9, "centre_eV": -7.21, "lower_mark_eV": -11.8, "upper_mark_eV": -3.3}, "Br 4p": {"electrons_per_atom": 5.3, "centre_eV": -1.3, "lower_mark_eV": -4.5, "upper_mark_eV": -0.3}}, "shares_within_0.3_eV_of_the_valence_band_top_percent": {"C 2p": 63, "Br 4p": 34, "O 2p": 1, "N 2p": 1, "the rest": 1}, "shares_within_0.3_eV_of_the_conduction_band_bottom_percent": {"C 2p": 91, "N 2p": 3, "Br 4p": 2, "the rest": 3}, "shares_of_the_highest_filled_state_percent": {"C 2p": 74, "Br 4p": 23, "O 2p": 1, "the rest": 1}, "shares_of_the_lowest_empty_state_percent": {"C 2p": 93, "Br 4p": 2, "N 2p": 2, "the rest": 3}}, "ground_state": {"method": "r²SCAN+rVV10", "program": "our DFT code", "energy_above_hull_meV_per_atom": 209, "magnetic_order": "none"}, "notes_on_the_results": {"notes": ["What a shell has below the lowest energy that is counted, as in the 2s bands of N, O and F, is left out, so its count can be short. That limit may run through a band here, so the marks and centres of N 2p may depend on it.", "The remaining notes are on the crystal's structure and ground state.", "Its volume ends 6% smaller than in the measured structure from which it began. The calculation leaves out thermal and zero-point expansion.", "In our tests on crystals of molecules, so narrow a gap in r²SCAN+rVV10 was typically 25 to 40% narrower than HSE06's, which may itself be too narrow."]}, "run_times": {"this_property": ["Our DFT code, r²SCAN+rVV10 single point with density of states (56 atoms, 36 k-points, 378-point k-mesh for the density of states): 2.1 min on 16 vCPUs (AMD EPYC)."]}}